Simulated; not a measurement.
{"formula": "Ba5Sb4", "space_group": "Cmce", "property": "band gap", "method": {"name": "HSE06, without phonons or spin–orbit coupling, but for the values that name the coupling", "program": "dft", "known_error": "In our tests on 27 semiconductors to which it gave under 1 eV, HSE06 missed the measured gap by 0.2 eV on average."}, "notes": ["HSE06's band edges were sought on its k-mesh, at points where the ground state's bands lie at or near their edges, and where its own levels pointed to a narrower gap. So a place that symmetry doesn't fix is usually taken from those bands, and is only rough.", "The change that spin–orbit coupling makes to the gap is from HSE06 made self-consistent with it.", "Coordinates of k are in the reciprocal axes of the conventional cell."], "values": {"band_gap_eV": 0.73, "gap_type": "indirect", "valence_top_at": "Γ", "conduction_bottom_at": "near k = (0.03, 0, 0.44)", "least_direct_gap_eV": 1.11, "least_direct_gap_at": "near k = (0.08, 0.36, 0.02)", "band_gap_with_spin_orbit_eV": 0.7, "least_direct_gap_with_spin_orbit_eV": 1.04}, "structure": {"cell": {"a": 17.788, "b": 9.055, "c": 9.102}, "sites": [["Ba", "4a", 0, 0, 0], ["Ba", "16g", 0.1462, 0.1697, 0.3342], ["Sb", "8d", 0.1988, 0, 0], ["Sb", "8f", 0, 0.1128, 0.6127]], "relaxed_in": "r²SCAN+rVV10", "starting_structure": "a calculated one from the Materials Project"}, "ground_state": {"method": "r²SCAN+rVV10", "program": "dft", "energy_above_hull_meV_per_atom": 0, "band_gap_eV": 0.45, "band_gap_with_spin_orbit_eV": 0.43, "magnetic_order": "none"}, "notes_on_the_results": {"notes": ["The remaining notes are on the crystal's structure and ground state.", "The crystal's relaxation began in space group Pnma with 36 atoms in the primitive cell, and ended within 0.03 Å of the higher symmetry of space group Cmce."]}, "run_times": {"this_property": ["HSE06 single point with band energies (18 atoms, 3×3×3 k-mesh, bands at 9 k-points): 36 s on 32 vCPUs (AMD EPYC).", "HSE06 single point with band energies (18 atoms, 6 k-points, bands at 2 k-points): 15 s on 16 vCPUs (AMD EPYC).", "HSE06+SOC single point with band energies (18 atoms, 6 k-points, bands at 2 k-points): 98 s on 32 vCPUs (AMD EPYC).", "Together these used 75 vCPU-minutes."]}}